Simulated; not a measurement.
{"formula": "C14H19N3O3", "space_group": "P2_1", "property": "electric field gradients and quadrupole couplings", "method": {"name": "r²SCAN+rVV10", "program": "dft", "known_error": "In our tests on 74 crystals, 83 quadrupole couplings of various elements lay typically 10% from the measured ones, and within 25% four times in five, though small ones can be far off."}, "notes": ["The gradients are for atoms at rest. Vzz is the tensor's principal value of largest size. A coupling is the size of eQVzz/h, for the isotope's tabulated quadrupole moment Q (Stone, IAEA, INDC(NDS)-0833, 2021). A site's number counts its element's sites in the structure's order.", "Our tests had no ²H, and no ¹⁴N in a molecule. Where water or a CH₃, NH₃ or NH₄ group turns, a measured coupling is an average, and can be far smaller.", "The remaining notes are on the crystal's structure and ground state.", "In a crystal of molecules, the gap in r²SCAN+rVV10 was typically 35 to 45% narrower than by G₀W₀ in our tests."], "caution": "Some of these results are doubtful; see the notes after them.", "values": {"sites": {"C1": {"Vzz_1e21_V_per_m2": 2.87, "asymmetry": 0.15}, "C2": {"Vzz_1e21_V_per_m2": 2.53, "asymmetry": 0.36}, "C3": {"Vzz_1e21_V_per_m2": 3.05, "asymmetry": 0.11}, "C4": {"Vzz_1e21_V_per_m2": 3.87, "asymmetry": 0.34}, "C5": {"Vzz_1e21_V_per_m2": 3.77, "asymmetry": 0.46}, "C6": {"Vzz_1e21_V_per_m2": 2.65, "asymmetry": 0.43}, "C7": {"Vzz_1e21_V_per_m2": 2.92, "asymmetry": 0.21}, "C8": {"Vzz_1e21_V_per_m2": 0.77, "asymmetry": 0.23}, "C9": {"Vzz_1e21_V_per_m2": 2.68, "asymmetry": 0.67}, "C10": {"Vzz_1e21_V_per_m2": 2.76, "asymmetry": 0.61}, "C11": {"Vzz_1e21_V_per_m2": 2.74, "asymmetry": 0.17}, "C12": {"Vzz_1e21_V_per_m2": 0.84, "asymmetry": 0.83}, "C13": {"Vzz_1e21_V_per_m2": 0.94, "asymmetry": 0.98}, "C14": {"Vzz_1e21_V_per_m2": 3.56, "asymmetry": 0.43}, "H1": {"Vzz_1e21_V_per_m2": 2.8, "asymmetry": 0.02, "isotope": "2H", "quadrupole_coupling_size_MHz": 0.194, "highest_NQR_line_MHz": 0.146}, "H2": {"Vzz_1e21_V_per_m2": 2.57, "asymmetry": 0.04, "isotope": "2H", "quadrupole_coupling_size_MHz": 0.177, "highest_NQR_line_MHz": 0.135}, "H3": {"Vzz_1e21_V_per_m2": 3.12, "asymmetry": 0.2, "isotope": "2H", "quadrupole_coupling_size_MHz": 0.216, "highest_NQR_line_MHz": 0.173}, "H4": {"Vzz_1e21_V_per_m2": 2.89, "asymmetry": 0.06, "isotope": "2H", "quadrupole_coupling_size_MHz": 0.2, "highest_NQR_line_MHz": 0.153}, "H5": {"Vzz_1e21_V_per_m2": 2.9, "asymmetry": 0.07, "isotope": "2H", "quadrupole_coupling_size_MHz": 0.2, "highest_NQR_line_MHz": 0.153}, "H6": {"Vzz_1e21_V_per_m2": 2.79, "asymmetry": 0.03, "isotope": "2H", "quadrupole_coupling_size_MHz": 0.193, "highest_NQR_line_MHz": 0.146}, "H7": {"Vzz_1e21_V_per_m2": 3.15, "asymmetry": 0.17, "isotope": "2H", "quadrupole_coupling_size_MHz": 0.218, "highest_NQR_line_MHz": 0.173}, "H8": {"Vzz_1e21_V_per_m2": 2.68, "asymmetry": 0.04, "isotope": "2H", "quadrupole_coupling_size_MHz": 0.185, "highest_NQR_line_MHz": 0.141}, "H9": {"Vzz_1e21_V_per_m2": 2.78, "asymmetry": 0.03, "isotope": "2H", "quadrupole_coupling_size_MHz": 0.192, "highest_NQR_line_MHz": 0.146}, "H10": {"Vzz_1e21_V_per_m2": 2.92, "asymmetry": 0.06, "isotope": "2H", "quadrupole_coupling_size_MHz": 0.202, "highest_NQR_line_MHz": 0.155}, "H11": {"Vzz_1e21_V_per_m2": 2.92, "asymmetry": 0.06, "isotope": "2H", "quadrupole_coupling_size_MHz": 0.202, "highest_NQR_line_MHz": 0.154}, "H12": {"Vzz_1e21_V_per_m2": 2.82, "asymmetry": 0.02, "isotope": "2H", "quadrupole_coupling_size_MHz": 0.195, "highest_NQR_line_MHz": 0.148}, "H13": {"Vzz_1e21_V_per_m2": 2.83, "asymmetry": 0.02, "isotope": "2H", "quadrupole_coupling_size_MHz": 0.196, "highest_NQR_line_MHz": 0.148}, "H14": {"Vzz_1e21_V_per_m2": 2.83, "asymmetry": 0.07, "isotope": "2H", "quadrupole_coupling_size_MHz": 0.196, "highest_NQR_line_MHz": 0.15}, "H15": {"Vzz_1e21_V_per_m2": 3.13, "asymmetry": 0.19, "isotope": "2H", "quadrupole_coupling_size_MHz": 0.216, "highest_NQR_line_MHz": 0.172}, "H16": {"Vzz_1e21_V_per_m2": 2.69, "asymmetry": 0.03, "isotope": "2H", "quadrupole_coupling_size_MHz": 0.186, "highest_NQR_line_MHz": 0.141}, "H17": {"Vzz_1e21_V_per_m2": 2.71, "asymmetry": 0.04, "isotope": "2H", "quadrupole_coupling_size_MHz": 0.187, "highest_NQR_line_MHz": 0.142}, "H18": {"Vzz_1e21_V_per_m2": 3.14, "asymmetry": 0.18, "isotope": "2H", "quadrupole_coupling_size_MHz": 0.217, "highest_NQR_line_MHz": 0.173}, "H19": {"Vzz_1e21_V_per_m2": 2.56, "asymmetry": 0.03, "isotope": "2H", "quadrupole_coupling_size_MHz": 0.177, "highest_NQR_line_MHz": 0.134}, "O1": {"Vzz_1e21_V_per_m2": -13.9, "asymmetry": 0.52, "isotope": "17O", "quadrupole_coupling_size_MHz": 8.63, "highest_NQR_line_MHz": 2.47}, "O2": {"Vzz_1e21_V_per_m2": -13.7, "asymmetry": 0.46, "isotope": "17O", "quadrupole_coupling_size_MHz": 8.45, "highest_NQR_line_MHz": 2.44}, "O3": {"Vzz_1e21_V_per_m2": -13.7, "asymmetry": 0.43, "isotope": "17O", "quadrupole_coupling_size_MHz": 8.51, "highest_NQR_line_MHz": 2.47}, "N1": {"Vzz_1e21_V_per_m2": -7.06, "asymmetry": 0.35, "Vzz_axis": "at 90° to the line to its nearest atom, an H", "isotope": "14N", "quadrupole_coupling_size_MHz": 3.49, "highest_NQR_line_MHz": 2.92}, "N2": {"Vzz_1e21_V_per_m2": -5.6, "asymmetry": 0.37, "Vzz_axis": "at 89° to the line to its nearest atom, an H", "isotope": "14N", "quadrupole_coupling_size_MHz": 2.77, "highest_NQR_line_MHz": 2.33}, "N3": {"Vzz_1e21_V_per_m2": -6.93, "asymmetry": 0.36, "Vzz_axis": "at 88° to the line to its nearest atom, an H", "isotope": "14N", "quadrupole_coupling_size_MHz": 3.42, "highest_NQR_line_MHz": 2.88}}}, "structure": {"cell": {"a": 4.761, "b": 17.582, "c": 8.43, "beta": 91.9}, "sites": [["C", "2a", 0.0122, -0.0134, 0.4381], ["C", "2a", 0.0249, 0.0974, 0.2708], ["C", "2a", 0.1298, 0.0564, 0.4008], ["C", "2a", 0.1569, 0.3264, -0.0024], ["C", "2a", 0.1718, 0.6802, 0.3307], ["C", "2a", 0.2, 0.5701, 0.8233], ["C", "2a", 0.2107, 0.4585, 0.6554], ["C", "2a", 0.228, 0.3276, 0.2903], ["C", "2a", 0.2321, 0.5835, 0.1265], ["C", "2a", 0.295, 0.3689, 0.1372], ["C", "2a", 0.3175, 0.5, 0.784], ["C", "2a", 0.3129, 0.7321, 0.4499], ["C", "2a", 0.3116, 0.6155, 0.9628], ["C", "2a", 0.3662, 0.5057, 0.1502], ["H", "2a", 0.0012, 0.3266, 0.3056], ["H", "2a", 0.0046, 0.5799, 0.1349], ["H", "2a", 0.0197, 0.9558, 0.8703], ["H", "2a", 0.0942, 0.955, 0.54], ["H", "2a", 0.1178, 0.1518, 0.2415], ["H", "2a", 0.2373, 0.7176, 0.567], ["H", "2a", 0.2466, 0.2576, 0.8136], ["H", "2a", 0.2317, 0.6738, 0.9563], ["H", "2a", 0.2474, 0.7904, 0.4233], ["H", "2a", 0.305, 0.404, 0.6286], ["H", "2a", 0.3044, 0.0785, 0.4725], ["H", "2a", 0.3045, 0.2691, 0.2872], ["H", "2a", 0.3291, 0.3566, 0.3912], ["H", "2a", 0.4977, 0.4783, 0.8522], ["H", "2a", 0.4494, 0.1366, 0.7302], ["H", "2a", 0.4585, 0.1183, 0.0377], ["H", "2a", 0.459, 0.2278, 0.5496], ["H", "2a", 0.4579, 0.7972, 0.0835], ["H", "2a", 0.5215, 0.3716, 0.1231], ["O", "2a", 0.0878, 0.1815, 0.691], ["O", "2a", 0.1026, 0.8236, 1.0165], ["O", "2a", 0.3762, 0.0004, 0.8282], ["N", "2a", 0.1917, 0.4464, 0.138], ["N", "2a", 0.3303, 0.2916, 0.9008], ["N", "2a", 0.3384, 0.6336, 0.251]], "relaxed_in": "r²SCAN+rVV10", "starting_structure": "a measured one from the Crystallography Open Database"}, "ground_state": {"method": "r²SCAN+rVV10", "program": "dft", "energy_above_hull_meV_per_atom": 123, "magnetic_order": "none"}, "notes_on_the_results": {"notes": ["By Löwdin's projections, N1's p orbital along the axis of Vzz holds 1.58 electrons, and the two across it 1.24 each on average; N2's p orbital along the axis of Vzz holds 1.61 electrons, and the two across it 1.31 each on average; N3's p orbital along the axis of Vzz holds 1.59 electrons, and the two across it 1.24 each on average. These counts move charge from anions to cations, so they compare only between sites with like neighbours, and to about 0.03 electron. In our tests such counts followed large changes of a gradient, but not always those of about 10%.", "Where the asymmetry is near 1, Vzz's sign and axis say little.", "The remaining notes are on the crystal's structure and ground state.", "Its volume ends 7% smaller than in the measured structure from which it began. The calculation leaves out thermal and zero-point expansion."]}, "run_times": {"this_property": ["r²SCAN+rVV10 single point with electric field gradients (78 atoms, 64 k-points): 60 s on 16 vCPUs (Intel Xeon).", "r²SCAN+rVV10 single point (78 atoms, 64 k-points): 76 s on 16 vCPUs (Intel Xeon).", "Together these used 36 vCPU-minutes."]}}